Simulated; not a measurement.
{"formula": "Ra2SrSc2O6", "space_group": "I4/mmm", "property": "electric field gradients and quadrupole couplings", "method": {"name": "r²SCAN", "program": "dft", "known_error": "In our tests on 74 crystals, 83 quadrupole couplings of various elements lay typically 10% from the measured ones, and within 25% four times in five, though small ones can be far off."}, "notes": ["The gradients are for atoms at rest. Vzz is the tensor's principal value of largest size. A coupling is the size of eQVzz/h, for the isotope's tabulated quadrupole moment Q (Stone, IAEA, INDC(NDS)-0833, 2021). A site's number counts its element's sites in the structure's order.", "We haven't compared a gradient at Ra with measurement, so the known error doesn't cover it.", "The values leave out spin–orbit coupling.", "The remaining notes are on the crystal's structure and ground state.", "Nearly all the compounds of Ra from which the hull is built are copies of like elements' compounds, so a missing competing phase is likelier than usual.", "The gap in r²SCAN is typically 20 to 30% too narrow, by our tests."], "caution": "Some of these results are doubtful; see the notes after them.", "values": {"sites": {"Ra": {"Vzz_1e21_V_per_m2": -6.3, "asymmetry": 0.0}, "Sr": {"Vzz_1e21_V_per_m2": -2.85, "asymmetry": 0.0, "isotope": "87Sr", "quadrupole_coupling_size_MHz": 21.0, "highest_NQR_line_MHz": 3.51}, "Sc": {"Vzz_1e21_V_per_m2": 5.64, "asymmetry": 0.0, "Vzz_axis": "along c (towards a neighbouring O)", "isotope": "45Sc", "quadrupole_coupling_size_MHz": 30.0, "highest_NQR_line_MHz": 6.43}, "O1": {"Vzz_1e21_V_per_m2": -0.82, "asymmetry": 0.0, "isotope": "17O", "quadrupole_coupling_size_MHz": 0.51, "highest_NQR_line_MHz": 0.153}, "O2": {"Vzz_1e21_V_per_m2": 2.05, "asymmetry": 0.94, "isotope": "17O", "quadrupole_coupling_size_MHz": 1.27, "highest_NQR_line_MHz": 0.34}}}, "structure": {"cell": {"a": 4.144, "c": 21.255}, "sites": [["Ra", "4e", 0, 0, 0.1793], ["Sr", "2a", 0, 0, 0], ["Sc", "4e", 0, 0, 0.4057], ["O", "4e", 0, 0, 0.3125], ["O", "8g", 0, 0.5, 0.0771]], "relaxed_in": "r²SCAN", "starting_structure": "a guess, made by putting other elements into another crystal's structure, with its cell estimated from like compounds, by learned potentials and a fit to DFT's volumes"}, "ground_state": {"method": "r²SCAN", "program": "dft", "energy_above_hull_meV_per_atom": 0, "magnetic_order": "none"}, "notes_on_the_results": {"notes": ["Where the asymmetry is near 1, Vzz's sign and axis say little."]}, "run_times": {"this_property": ["r²SCAN single point with electric field gradients (11 atoms, 243 k-points): 18 s on 4 vCPUs (Intel Xeon)."]}}